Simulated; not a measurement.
{"formula": "Nb6VGa", "space_group": "Pm-3", "property": "magnetic moments under pressure", "method": {"name": "r²SCAN, from cells of slightly less and more volume with the shape and atoms relaxed, at 0 K", "program": "dft", "known_error": "In our tests of r²SCAN on three strongly magnetic metals, the net moment's fall with pressure was within 12% of the measured one in two of them, but three times too small in YFe₂, and in 29 crystals whose d ln m/d ln V was 1 or more, another meta-GGA found no magnetic order in half, and typically differed by a factor of two in the rest."}, "notes": ["The remaining notes are on the crystal's structure and ground state.", "r²SCAN can give a metal moments that are too large, or that the real one lacks, and can choose the wrong order."], "values": {"log_moment_slope_with_log_volume": 4.17, "hydrostatic_bulk_modulus_GPa": 171}, "structure": {"cell": {"a": 5.165}, "sites": [["Nb", "6f", 0.2449, 0, 0.5], ["V", "1a", 0, 0, 0], ["Ga", "1b", 0.5, 0.5, 0.5]], "relaxed_in": "r²SCAN", "starting_structure": "a calculated one from the Alexandria database"}, "ground_state": {"method": "r²SCAN", "program": "dft", "energy_above_hull_meV_per_atom": 12, "magnetic_order": "ferromagnetic"}, "notes_on_the_results": {"notes": ["With 2% less and more volume (steps of 0.02 in ln V), and the shape and atoms relaxed, in the same magnetic order, the pressure changes by +3.57 and −3.28 GPa, which is a bulk modulus of 171 GPa.", "The integral of the spin density's size, which is 0.24 μB per atom, changes by −8.19% when squeezed and by +8.51% when stretched, so d ln m/d ln V is 4.17. The net moment changes by −0.059 and +0.058 μB per formula unit."]}, "run_times": {"this_property": ["r²SCAN relaxation in a fixed cell, 3 runs (8 atoms, 686 k-points, spin-polarised, 3 steps): 9 to 14 s each on 16 vCPUs (AMD EPYC), summing to 36 s."]}}